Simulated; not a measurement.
{"formula": "CoTi3V2(PO4)6", "space_group": "P1", "property": "electric field gradients and quadrupole couplings", "method": {"name": "r²SCAN+U (U = 2.3 eV on Co, 1.4 eV on Ti and 1 eV on V)", "program": "dft", "known_error": "In our tests on 74 crystals, none a known magnet or with a U, 83 quadrupole couplings lay typically 10% from the measured ones, but small ones can be far off, and in four salts with nearly degenerate d orbitals Fe's Mössbauer splittings were mostly 1.6 to 3 times too large."}, "notes": ["The gradients are for atoms at rest. Vzz is the tensor's principal value of largest size. A coupling is the size of eQVzz/h, for the isotope's tabulated quadrupole moment Q (Stone, IAEA, INDC(NDS)-0833, 2021). A site's number counts its element's sites in the structure's order.", "The gradients are those of the magnetic state, whose order, uneven filling of the orbitals or slight distortion can give a site a gradient or an asymmetry that the structure's symmetry forbids. Where it makes a site's atoms differ, the largest is given. An NQR line leaves out the hyperfine field of that order, which would split it.", "The remaining notes are on the crystal's structure and ground state.", "In our tests on oxides, the gap in r²SCAN with a U missed measured ones by 0.5 eV on average, and was about as often too wide as too narrow.", "r²SCAN+U can choose the wrong magnetic order, or give one to a crystal that really has none.", "With a U, an order of the d orbitals can distort a crystal far more than it really does."], "caution": "The crystal's structure or ground state is in some doubt; see the notes after the results.", "structure": {"cell": {"a": 8.476, "b": 8.483, "c": 8.483, "alpha": 60.76, "beta": 60.73, "gamma": 60.8}, "sites": [["Co", "1a", 0, 0, 0], ["Ti", "1a", 0.2113, 0.2146, 0.2153], ["Ti", "1a", 0.5024, 0.505, 0.5065], ["Ti", "1a", 0.7144, 0.718, 0.7179], ["V", "1a", 0.3586, 0.3612, 0.3624], ["V", "1a", 0.8568, 0.8608, 0.8609], ["P", "1a", 0.104, 0.4027, 0.8154], ["P", "1a", 0.3149, 0.9046, 0.6076], ["P", "1a", 0.3989, 0.8136, 0.109], ["P", "1a", 0.6047, 0.3181, 0.9053], ["P", "1a", 0.8108, 0.1081, 0.4026], ["P", "1a", 0.9022, 0.6072, 0.3187], ["O", "1a", 0.0444, 0.2509, 0.8428], ["O", "1a", 0.0996, 0.447, 0.3031], ["O", "1a", 0.1233, 0.9039, 0.7635], ["O", "1a", 0.1689, 0.3562, 0.9796], ["O", "1a", 0.2471, 0.839, 0.0504], ["O", "1a", 0.2663, 0.433, 0.6186], ["O", "1a", 0.2992, 0.1021, 0.4477], ["O", "1a", 0.3514, 0.9787, 0.1731], ["O", "1a", 0.3776, 0.7508, 0.5237], ["O", "1a", 0.4303, 0.617, 0.2708], ["O", "1a", 0.4448, 0.3014, 0.1031], ["O", "1a", 0.476, 0.8618, 0.673], ["O", "1a", 0.5202, 0.3807, 0.7519], ["O", "1a", 0.5963, 0.8061, 0.9472], ["O", "1a", 0.6138, 0.2696, 0.4346], ["O", "1a", 0.6691, 0.4801, 0.8621], ["O", "1a", 0.748, 0.5235, 0.3814], ["O", "1a", 0.7615, 0.1276, 0.9033], ["O", "1a", 0.8023, 0.9467, 0.6005], ["O", "1a", 0.8379, 0.0502, 0.25], ["O", "1a", 0.8589, 0.6727, 0.4799], ["O", "1a", 0.902, 0.763, 0.1272], ["O", "1a", 0.9431, 0.6005, 0.8065], ["O", "1a", 0.9752, 0.1728, 0.3565]], "relaxed_in": "r²SCAN+U (U = 2.3 eV on Co, 1.4 eV on Ti and 1 eV on V)", "starting_structure": "a calculated one from the Materials Project"}, "values": {"sites": {"Co": {"Vzz_1e21_V_per_m2": 10.1, "asymmetry": 0.32, "isotope": "59Co", "quadrupole_coupling_size_MHz": 102, "highest_NQR_line_MHz": 21.7}, "Ti1": {"Vzz_1e21_V_per_m2": 0.1, "asymmetry": 0.42, "isotope": "49Ti", "quadrupole_coupling_size_MHz": 0.599, "highest_NQR_line_MHz": 0.126}, "Ti2": {"Vzz_1e21_V_per_m2": 0.3, "asymmetry": 0.22, "isotope": "49Ti", "quadrupole_coupling_size_MHz": 1.81, "highest_NQR_line_MHz": 0.385}, "Ti3": {"Vzz_1e21_V_per_m2": -0.21, "asymmetry": 0.46, "isotope": "49Ti", "quadrupole_coupling_size_MHz": 1.24, "highest_NQR_line_MHz": 0.259}, "V1": {"Vzz_1e21_V_per_m2": -1.06, "asymmetry": 0.1, "Vzz_axis": "at 40° to its shortest bond (to O)", "isotope": "51V", "quadrupole_coupling_size_MHz": 1.34, "highest_NQR_line_MHz": 0.286}, "V2": {"Vzz_1e21_V_per_m2": -0.46, "asymmetry": 0.18, "Vzz_axis": "at 41° to its shortest bond (to O)", "isotope": "51V", "quadrupole_coupling_size_MHz": 0.573, "highest_NQR_line_MHz": 0.122}, "P1": {"Vzz_1e21_V_per_m2": -3.5, "asymmetry": 0.22}, "P2": {"Vzz_1e21_V_per_m2": -2.37, "asymmetry": 0.7}, "P3": {"Vzz_1e21_V_per_m2": -3.47, "asymmetry": 0.23}, "P4": {"Vzz_1e21_V_per_m2": -2.47, "asymmetry": 0.67}, "P5": {"Vzz_1e21_V_per_m2": -3.59, "asymmetry": 0.22}, "P6": {"Vzz_1e21_V_per_m2": -2.44, "asymmetry": 0.67}, "O1": {"Vzz_1e21_V_per_m2": 9.12, "asymmetry": 0.14, "isotope": "17O", "quadrupole_coupling_size_MHz": 5.65, "highest_NQR_line_MHz": 1.69}, "O2": {"Vzz_1e21_V_per_m2": 9.5, "asymmetry": 0.68, "isotope": "17O", "quadrupole_coupling_size_MHz": 5.88, "highest_NQR_line_MHz": 1.64}, "O3": {"Vzz_1e21_V_per_m2": 9.78, "asymmetry": 0.46, "isotope": "17O", "quadrupole_coupling_size_MHz": 6.06, "highest_NQR_line_MHz": 1.75}, "O4": {"Vzz_1e21_V_per_m2": 9.82, "asymmetry": 0.05, "isotope": "17O", "quadrupole_coupling_size_MHz": 6.08, "highest_NQR_line_MHz": 1.82}, "O5": {"Vzz_1e21_V_per_m2": 9.09, "asymmetry": 0.13, "isotope": "17O", "quadrupole_coupling_size_MHz": 5.62, "highest_NQR_line_MHz": 1.68}, "O6": {"Vzz_1e21_V_per_m2": 9.6, "asymmetry": 0.55, "isotope": "17O", "quadrupole_coupling_size_MHz": 5.94, "highest_NQR_line_MHz": 1.69}, "O7": {"Vzz_1e21_V_per_m2": 9.49, "asymmetry": 0.68, "isotope": "17O", "quadrupole_coupling_size_MHz": 5.87, "highest_NQR_line_MHz": 1.64}, "O8": {"Vzz_1e21_V_per_m2": 9.85, "asymmetry": 0.04, "isotope": "17O", "quadrupole_coupling_size_MHz": 6.09, "highest_NQR_line_MHz": 1.83}, "O9": {"Vzz_1e21_V_per_m2": 9.51, "asymmetry": 0.05, "isotope": "17O", "quadrupole_coupling_size_MHz": 5.89, "highest_NQR_line_MHz": 1.77}, "O10": {"Vzz_1e21_V_per_m2": 9.6, "asymmetry": 0.55, "isotope": "17O", "quadrupole_coupling_size_MHz": 5.94, "highest_NQR_line_MHz": 1.69}, "O11": {"Vzz_1e21_V_per_m2": 9.5, "asymmetry": 0.68, "isotope": "17O", "quadrupole_coupling_size_MHz": 5.88, "highest_NQR_line_MHz": 1.64}, "O12": {"Vzz_1e21_V_per_m2": 9.98, "asymmetry": 0.09, "isotope": "17O", "quadrupole_coupling_size_MHz": 6.18, "highest_NQR_line_MHz": 1.85}, "O13": {"Vzz_1e21_V_per_m2": 9.49, "asymmetry": 0.06, "isotope": "17O", "quadrupole_coupling_size_MHz": 5.88, "highest_NQR_line_MHz": 1.76}, "O14": {"Vzz_1e21_V_per_m2": 9.47, "asymmetry": 0.6, "isotope": "17O", "quadrupole_coupling_size_MHz": 5.86, "highest_NQR_line_MHz": 1.66}, "O15": {"Vzz_1e21_V_per_m2": 9.58, "asymmetry": 0.56, "isotope": "17O", "quadrupole_coupling_size_MHz": 5.93, "highest_NQR_line_MHz": 1.69}, "O16": {"Vzz_1e21_V_per_m2": 9.97, "asymmetry": 0.1, "isotope": "17O", "quadrupole_coupling_size_MHz": 6.17, "highest_NQR_line_MHz": 1.85}, "O17": {"Vzz_1e21_V_per_m2": 9.51, "asymmetry": 0.06, "isotope": "17O", "quadrupole_coupling_size_MHz": 5.89, "highest_NQR_line_MHz": 1.76}, "O18": {"Vzz_1e21_V_per_m2": 9.71, "asymmetry": 0.43, "isotope": "17O", "quadrupole_coupling_size_MHz": 6.01, "highest_NQR_line_MHz": 1.74}, "O19": {"Vzz_1e21_V_per_m2": 9.46, "asymmetry": 0.6, "isotope": "17O", "quadrupole_coupling_size_MHz": 5.86, "highest_NQR_line_MHz": 1.66}, "O20": {"Vzz_1e21_V_per_m2": 9.11, "asymmetry": 0.21, "isotope": "17O", "quadrupole_coupling_size_MHz": 5.64, "highest_NQR_line_MHz": 1.68}, "O21": {"Vzz_1e21_V_per_m2": 9.97, "asymmetry": 0.1, "isotope": "17O", "quadrupole_coupling_size_MHz": 6.17, "highest_NQR_line_MHz": 1.85}, "O22": {"Vzz_1e21_V_per_m2": 9.69, "asymmetry": 0.42, "isotope": "17O", "quadrupole_coupling_size_MHz": 6.0, "highest_NQR_line_MHz": 1.74}, "O23": {"Vzz_1e21_V_per_m2": 9.47, "asymmetry": 0.6, "isotope": "17O", "quadrupole_coupling_size_MHz": 5.86, "highest_NQR_line_MHz": 1.66}, "O24": {"Vzz_1e21_V_per_m2": 9.82, "asymmetry": 0.04, "isotope": "17O", "quadrupole_coupling_size_MHz": 6.08, "highest_NQR_line_MHz": 1.82}}}, "ground_state": {"method": "r²SCAN+U", "program": "dft", "energy_above_hull_meV_per_atom": 27, "magnetic_order": "ferromagnetic", "kind_of_order_is_decided_in_this_method": false}, "notes_on_the_results": {"notes": ["By Löwdin's projections, V1's d orbitals hold 3.43 electrons, and dxy + dx²−y² − (dxz + dyz)/2 − dz² is +0.17, with z along the axis of Vzz; V2's d orbitals hold 3.43 electrons, and dxy + dx²−y² − (dxz + dyz)/2 − dz² is +0.14, with z along the axis of Vzz. These counts move charge from anions to cations, so they compare only between sites with like neighbours, and to about 0.03 electron. A positive imbalance makes Vzz more positive, but uneven p orbitals, which aren't counted, often outweigh it.", "The remaining notes are on the crystal's structure and ground state.", "The crystal's structure is within 0.1 Å of space group R3.", "The crystal's relaxation began in space group R3 with 36 atoms in the primitive cell, and didn't keep that symmetry.", "The lowest calculated mixture of competing phases rests on the fitted energy of Co, with which that metal's compounds are usually off by 0.1 eV for each of its atoms, and seldom by over 0.3. Alloys and other metal-rich compounds of Co are left out in r²SCAN+U, and one of them might lower the mixture.", "The magnetic order is undecided, since the lowest states are too close to rank with confidence.", "The electrons with a U may settle in several states, and this is the lowest that a search found in this cell."]}, "run_times": {"this_property": ["r²SCAN+U single point with electric field gradients (36 atoms, 120 k-points, spin-polarised): 3.2 min on 16 vCPUs (AMD EPYC).", "r²SCAN+U single point (36 atoms, 120 k-points, spin-polarised): 4.5 min on 16 vCPUs (AMD EPYC).", "Together these used 2.0 vCPU-hours."]}}